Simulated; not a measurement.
{"formula": "BaSm2PtO5", "space_group": "P4/mbm", "property": "point defect", "of": {"defect": "K on Ba's site"}, "method": {"name": "r²SCAN supercell at one k-point, searched from several starting structures in PBEsol, relaxed in VASP, given its energies by single points in our DFT code, corrected for its size, and set against HSE06's band edges", "program": "VASP 6.6.1 for the supercells' structures, with our DFT code for their energies, our DFT code for the band edges and the permittivity, and pydefect 0.10.1 for the correction", "known_error": "Twenty-four acceptors' levels were 0.26 eV from measured ones on average, and mostly too deep, and localised holes were up to 0.8 eV too deep; formation energies were 0.5 eV off for Schottky and Frenkel pairs, nearly all in halides, and a like calculation of neutral oxygen vacancies was 0.8 eV off. All those tests but the oxygen vacancies' had VASP's energies for the supercells, and not our DFT code's. The cells weren't relaxed again in our DFT code, which would usually change the energies only slightly. A capture's relaxation and emission peak are more sensitive to that."}, "notes": ["Charges from +1 to −1 were calculated, in a supercell of 72 atoms whose images lie 11.1 Å apart. There, at one mean-value k-point, away from Γ, VASP relaxed ten defect structures with PBEsol, and then, with r²SCAN, the best at each charge that the defect held. A relaxation stops, often at its first step in the second functional, once it is predicted to gain under 4 meV more in the first or 8 meV in the second, and that gain is counted. One that runs out of steps may have up to 50 meV left. The size correction (after Kumagai and Oba) uses a static permittivity of 23 to 24 by axis.", "Only the nearest neighbours are listed, so longer bonds may be left out. In such a compound of Pt, HSE06's gap may be too wide as well as too narrow, and the levels' depths err with it. The edges' error also passes into the formation energies of charged states, and of those with a shallow or localised carrier.", "The remaining notes are on the crystal's structure and ground state.", "Sm is calculated as trivalent, with its 4f electrons held in the core, so their moment and levels are left out. Its PAW file is pslibrary's, regenerated with an added f projector that was set by agreement with VASP.", "Sm's empty 4f level may really lie below the conduction band, and narrow the gap.", "The gap in r²SCAN is usually too narrow, unless a real 4f level lies inside it.", "With spin–orbit coupling a gap in r²SCAN is usually too narrow, so it needn't be nearer the real one than the gap without.", "The ground state's values with spin–orbit coupling are our DFT code's without it, plus the changes that VASP finds in r²SCAN, since our DFT code can't add it with our PAW files that hold 4f electrons in the core."], "caution": "Some of these results are doubtful; see the notes after them.", "values": {"host_band_gap_eV": 3.9, "stable_charges": [0, -1], "further_charges_may_be_stable": true, "transition_levels": [{"charges": "0/-1", "above_valence_band_eV": 0.64, "below_conduction_band_eV": 3.26, "kind": "hole localised at the defect"}], "formation_energy_with_fermi_level_at_valence_band_top_eV": {"0": 0.59, "-1": 1.23}, "formation_energy_with_fermi_level_in_mid_gap_eV": -0.72, "growth_for_these_energies": {"favours_the_defect": "most", "chemical_potentials_from_elements_at_0_K_eV": {"K": -1.84, "Ba": -4.95}, "in_equilibrium_with": ["solid Sm₂O₃ from the Materials Project", "solid K₃Pt₂O₄ from the Materials Project", "solid Sm₂Pt₂O₇ from the Materials Project"]}, "unpaired_electrons": {"0": 1, "-1": 0}, "capture_of_a_carrier": {"charge_before": 0, "captures": "electron", "zero_phonon_line_eV": 3.26, "relaxation_energy_eV": 0.72, "mean_phonon_energy_meV": 72, "huang_rhys_factor": 10.1, "classical_barrier_to_nonradiative_capture_eV": 2.23, "emission_peak_if_radiative_eV": 2.54, "emission_width_at_300_K_eV": 0.57}}, "structure": {"cell": {"a": 6.683, "c": 5.915}, "sites": [["Ba", "2a", 0, 0, 0], ["Sm", "4h", 0.1734, 0.6734, 0.5], ["Pt", "2d", 0, 0.5, 0], ["O", "2b", 0, 0, 0.5], ["O", "8k", 0.3603, 0.8603, 0.256]], "relaxed_in": "r²SCAN", "starting_structure": "a measured one from the Crystallography Open Database"}, "ground_state": {"method": "r²SCAN", "program": "our DFT code", "energy_above_hull_meV_per_atom": 0, "magnetic_order_without_4f_moments": "none"}, "notes_on_the_results": {"notes": ["Aligned by the mean electrostatic potential, HSE06's valence-band top lies 0.82 eV below r²SCAN's, and its conduction-band bottom 0.17 eV above r²SCAN's, whose gap is 2.91 eV with the supercell's settings. These values leave out spin–orbit coupling, which narrows the ground state's gap by 0.14 eV. The 4f electrons of Sm are held in the core, so any band edge, level or trapping that they would bring is left out. Unless it is said below, a deep level stays put while those edges move, so its depth changes by that edge's shift.", "The formation energies and levels are from single points in our DFT code with r²SCAN, at the same k-point, on the structures that VASP relaxed: the perfect cell's and the defect's at charges of +1 and −1, and also as the trapped hole distorts it. The elements' energies are our DFT code's too, as the chemical potentials are. The structures, the spins, the orbitals that decide which states count and the relaxation that follows a capture are VASP's. So are r²SCAN's own gap and band edges above, and the energy by which the perfect crystal traps a carrier, which therefore compares only roughly with the energies here. Our DFT code holds the 4f electrons of Sm in the core too, with an f projector that was set by agreement with VASP.", "At the level (0/−1) the hole is localised on a single Pt (one with 4 O neighbours). Its energy is taken from the orbital that it empties, in the distorted cell with that orbital filled, since r²SCAN would spread it out, and moves with the valence-band top from r²SCAN to HSE06. It isn't known whether the defect can turn positive, since no starting structure put a second hole into the first one's distortion.", "At a charge of −1, it has 10 O at 2.99 to 3.06 Å and 4 Pt at 3.35 Å, where Ba had 10 O at 2.96 to 2.99 Å and 4 Pt at 3.34 Å. At a charge of 0 the defect has the localised hole. 58% of its orbital is on one Pt, with 32% in all on two O nearby. The Pt's 4 bonds to O, of 2.01 Å, shorten by between 0.01 and 0.09 Å.", "At a charge of 0 the defect can capture an electron from the conduction-band bottom, which frees 3.26 eV. The atoms then move, by 2.1 amu^½ Å in mass-weighted distance, and give 0.72 eV to phonons, so the emission peaks at 2.54 eV. Of that relaxation, 0.25 eV is the correction for the cell's size, mostly for the ions' polarisation beyond it. The motion and its forces are only those within the cell. By the forces that set off that motion, the phonons' mean energy is 72 meV, and so the Huang–Rhys factor is 10. That makes the band 0.54 eV wide at half its height in the cold, and 0.57 eV at 300 K. The two states' parabolas cross 2.2 eV up, which is the classical barrier to capture without light. Any error in HSE06's gap passes into these energies. Stiff modes rule the phonons' mean energy, so the Huang–Rhys factor is a lower bound. The electron is taken from its band's edge, though by this method it first traps itself in this crystal, by 0.79 eV, which would lower the zero-phonon line by as much. In our tests in GaN, this method's emission peaks were 0.15 to 0.9 eV too low.", "By this method a hole also traps itself in the perfect crystal, by 0.41 eV, so no more than the rest of its depth binds it to the defect.", "With the Fermi level at the valence-band top, the formation energy is 1.87 eV at a charge of +1. By these runs that charge is never stable, and in a larger cell the defect may not keep it.", "O₂ is taken as no richer than at 1000 K and 1 bar, and all else is at 0 K. With the Fermi level less than 2.67 eV below the conduction-band bottom its energy is below zero, so it would form until it had pushed the Fermi level back.", "The remaining notes are on the crystal's structure and ground state.", "The ground state's band edges weren't searched for again with spin–orbit coupling, so its gap with that may be too wide."]}, "run_times": {"this_property": ["Our DFT code, r²SCAN single point (18 atoms, 36 k-points): 8 s on 4 vCPUs (AMD EPYC).", "Our DFT code, HSE06 single point with band energies (18 atoms, 36 k-points, bands at 3 k-points): 2.1 min on 16 vCPUs (AMD EPYC).", "Our DFT code, r²SCAN single point with band energies (18 atoms, 5×5×5 k-mesh, bands at 4 k-points): 15 s on 4 vCPUs (AMD EPYC).", "Our DFT code, r²SCAN DFPT Γ-point phonons, permittivity and Born charges with their ground state (18 atoms, 36 k-points, 128-point k-mesh for the field's response in a reduced basis): 4.1 min on 16 vCPUs (AMD EPYC).", "pydefect, finite-size charge corrections, 16 runs: 2 to 3 s each on 4 vCPUs, summing to 34 s.", "Our DFT code, r²SCAN single point, 4 runs (72 atoms, 1 k-point): from 16 s to 27 s (charged cell) on 16 vCPUs (Intel Xeon), summing to 79 s.", "Our DFT code, r²SCAN single point with band energies (18 atoms, 5×5×5 k-mesh, bands at 14 k-points): 32 s on 16 vCPUs (Intel Xeon).", "Its runs, timed or not, include those on the perfect crystal, and any on an element, but not those behind its hull of competing phases."]}}